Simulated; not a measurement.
{"formula": "CePtH", "space_group": "Cmcm", "property": "a calculation that gave no result", "of": {"calculation": "Bader's analysis"}, "method": {"name": "Bader's analysis, for the crystal as relaxed in r²SCAN", "program": "dft"}, "notes": ["The remaining notes are on the crystal's structure and ground state.", "r²SCAN leaves the 4f electron of trivalent Ce at the Fermi level, which can make an insulator a metal. A partly filled 4f shell has several states in r²SCAN, and a calculation can end in one that is up to 0.1 eV per atom above the lowest.", "r²SCAN can give a metal moments that are too large, or that the real one lacks, and can choose the wrong order."], "caution": "The crystal's structure or ground state is in some doubt; see the notes after the results.", "structure": {"cell": {"a": 3.871, "b": 12.454, "c": 4.165}, "sites": [["Ce", "4c", 0, 0.1478, 0.25], ["Pt", "4c", 0, 0.4293, 0.25], ["H", "4c", 0, 0.7564, 0.25]], "relaxed_in": "r²SCAN", "starting_structure": "a calculated one from the Alexandria database"}, "ground_state": {"method": "r²SCAN", "program": "dft", "energy_above_hull_meV_per_atom": 41, "magnetic_order": "ferromagnetic", "kind_of_order_is_decided_in_this_method": false}, "notes_on_the_results": {"notes": ["The DFT code has no result, since this run didn't finish.", "The remaining notes are on the crystal's structure and ground state.", "The magnetic order is undecided, since the lowest states are too close to rank with confidence.", "A distortion to a lower symmetry strains the crystal by up to 0.6% and shifts atoms by up to 0.02 Å, which is averaged out in the structure that is given."]}, "run_times": {"this_calculation": ["r²SCAN single point with Bader charges, unfinished (12 atoms, 486 k-points, spin-polarised): 5.0 h on 16 vCPUs (Intel Xeon)."]}}